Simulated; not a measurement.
{"formula": "TlCaVCl6", "space_group": "P312", "property": "electric field gradients and quadrupole couplings", "method": {"name": "r²SCAN+U+rVV10 (U = 1 eV on V)", "program": "dft", "known_error": "In our tests on 74 crystals, none a known magnet or with a U, 83 quadrupole couplings lay typically 10% from the measured ones, but small ones can be far off, and in four salts with nearly degenerate d orbitals Fe's Mössbauer splittings were mostly 1.6 to 3 times too large."}, "notes": ["The gradients are for atoms at rest. Vzz is the tensor's principal value of largest size. A coupling is the size of eQVzz/h, for the isotope's tabulated quadrupole moment Q (Stone, IAEA, INDC(NDS)-0833, 2021).", "Spin–orbit coupling is left out, which can move the gradients at and beside Tl. In our tests it moved some heavy elements' by next to nothing, and Bi's in Bi₂Se₃ by over half.", "We haven't compared a gradient at Tl with measurement, so the known error doesn't cover it.", "The gradients are those of the magnetic state, whose order, uneven filling of the orbitals or slight distortion can give a site a gradient or an asymmetry that the structure's symmetry forbids. Where it makes a site's atoms differ, the largest is given. An NQR line leaves out the hyperfine field of that order, which would split it.", "The remaining notes are on the crystal's structure and ground state.", "In our tests on five chlorides and bromides, the gap in r²SCAN with a U was up to 1.5 eV too narrow.", "r²SCAN+U+rVV10 can choose the wrong magnetic order, or give one to a crystal that really has none."], "caution": "The crystal's structure or ground state is in some doubt; see the notes after the results.", "structure": {"cell": {"a": 6.719, "c": 6.679}, "sites": [["Tl", "1a", 0, 0, 0], ["Ca", "1d", "1/3", "2/3", 0.5], ["V", "1f", "2/3", "1/3", 0.5], ["Cl", "6l", 0.3834, 0.0358, 0.7092]], "relaxed_in": "r²SCAN+U+rVV10 (U = 1 eV on V)", "starting_structure": "a calculated one from the Alexandria database"}, "values": {"sites": {"Tl": {"Vzz_1e21_V_per_m2": -4.16, "asymmetry": 0.0}, "Ca": {"Vzz_1e21_V_per_m2": 1.29, "asymmetry": 0.0, "isotope": "43Ca", "quadrupole_coupling_size_MHz": 1.27, "highest_NQR_line_MHz": 0.272}, "V": {"Vzz_1e21_V_per_m2": 7.37, "asymmetry": 0.0, "isotope": "51V", "quadrupole_coupling_size_MHz": 9.27, "highest_NQR_line_MHz": 1.99}, "Cl": {"Vzz_1e21_V_per_m2": 8.77, "asymmetry": 0.52, "Vzz_axis": "towards a neighbouring V", "isotope": "35Cl", "quadrupole_coupling_size_MHz": 17.3, "highest_NQR_line_MHz": 9.05}}}, "ground_state": {"method": "r²SCAN+U+rVV10", "program": "dft", "energy_above_hull_meV_per_atom": 45, "magnetic_order": "ferromagnetic", "kind_of_order_is_decided_in_this_method": false}, "notes_on_the_results": {"notes": ["By Löwdin's projections, Cl's p orbital along the axis of Vzz holds 1.73 electrons, and the two across it 1.88 each on average. These counts move charge from anions to cations, so they compare only between sites with like neighbours, and to about 0.03 electron. In our tests an imbalance of under 0.2 electron followed the gradient poorly.", "The remaining notes are on the crystal's structure and ground state.", "The magnetic order is undecided, since the lowest states are too close to rank with confidence.", "The gap depends on the order: in r²SCAN+U+rVV10 and on the same k-points, another state, with opposed spins and no net moment, has a gap that is 0.17 eV wider.", "The electrons with a U may settle in several states, and this is the lowest that a search found in this cell."]}, "run_times": {"this_property": ["r²SCAN+U+rVV10 single point with electric field gradients (9 atoms, 192 k-points, spin-polarised): 10 s on 16 vCPUs (AMD EPYC).", "r²SCAN+U+rVV10 single point (9 atoms, 192 k-points, spin-polarised): 21 s on 16 vCPUs (Intel Xeon).", "Together these used 8.3 vCPU-minutes."]}}